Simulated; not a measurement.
{"series": "Ions by the loss of Me from RhMeₙ, in the gas", "what_changes": "the number of Me ligands, n", "about": "These values are gathered from the members' own records, and the series may have further members that aren't given here. A pair of members is compared in the methods that have both. The methods disagree on it if two put it in opposite orders, each by more than any stated margin, and it's otherwise too close to tell if one is within that margin. Signs are counted likewise. A percentage is null where the mean size is within the margin. Agreement between methods doesn't show that they're right.", "quantities": [{"quantity": "the threshold at 0 K of dissociative attachment, with the electron on what is lost, in eV", "methods_and_checks": ["A threshold is the least energy that an electron has to bring for the parts at rest, with no barrier or resonance calculated, and a negative one means that the step gives out energy. Single points in PySCF, in a triple-zeta basis with diffuse functions (quadruple zeta for CCSD(T)), on ωB97X-D3(BJ) structures, with a shared spin–orbit shift and, unless the value is vertical, zero-point energy. A member may never have been made. Each ion has the lowest form that any start reached. Other isomers weren't searched for, and may lie lower. Thresholds of attachment aren't checked against measurements."], "members": [{"member": "e⁻ + RhMe → Rh + CH3⁻", "note": "The singlet of RhMe lies too close to its triplet to be sure of its spin. The doublet of Rh lies too close to its quartet to be sure of its spin. Its own record has more doubts.", "ωB97M-V": 2.39, "PBE0-D3(BJ)": 2.4, "r²SCAN-D4": 2.45, "B2GP-PLYP-D3(BJ)": 2.37, "CCSD(T)": 2.31}, {"member": "e⁻ + RhMe2 → RhMe + CH3⁻", "note": "The singlet of RhMe lies too close to its triplet to be sure of its spin.", "ωB97M-V": 2.27, "PBE0-D3(BJ)": 2.39, "r²SCAN-D4": 2.49, "B2GP-PLYP-D3(BJ)": 2.43, "CCSD(T)": 2.36}, {"member": "e⁻ + RhMe3 → RhMe2 + CH3⁻", "ωB97M-V": 2.33, "PBE0-D3(BJ)": 2.45, "r²SCAN-D4": 2.58, "B2GP-PLYP-D3(BJ)": 2.58, "CCSD(T)": 2.5}], "agreement": {"margin": 0.05, "all methods": {"on_each_member's_sign": {"agree": 3, "disagree": 0}, "on_each_pair's_order": {"agree": 1, "disagree": 2}}, "PBE0-D3(BJ) against ωB97M-V": {"on_each_member's_sign": {"agree": 3, "disagree": 0}, "on_each_pair's_order": {"agree": 1, "disagree": 0, "too_close_to_tell": 2}, "mean_difference": 0.0833, "mean_absolute_difference_as_percent_of_the_mean_size": 3.6, "mean_absolute_difference_in_changes_between_members_as_percent_of_their_mean_size": 91.7}, "r²SCAN-D4 against ωB97M-V": {"on_each_member's_sign": {"agree": 3, "disagree": 0}, "on_each_pair's_order": {"agree": 1, "disagree": 1, "too_close_to_tell": 1}, "mean_difference": 0.177, "mean_absolute_difference_as_percent_of_the_mean_size": 7.6, "mean_absolute_difference_in_changes_between_members_as_percent_of_their_mean_size": 158.3}, "B2GP-PLYP-D3(BJ) against ωB97M-V": {"on_each_member's_sign": {"agree": 3, "disagree": 0}, "on_each_pair's_order": {"agree": 1, "disagree": 2}, "mean_difference": 0.13, "mean_absolute_difference_as_percent_of_the_mean_size": 6.2, "mean_absolute_difference_in_changes_between_members_as_percent_of_their_mean_size": 225.0}, "CCSD(T) against ωB97M-V": {"on_each_member's_sign": {"agree": 3, "disagree": 0}, "on_each_pair's_order": {"agree": 1, "disagree": 1, "too_close_to_tell": 1}, "mean_difference": 0.06, "mean_absolute_difference_as_percent_of_the_mean_size": 4.9, "mean_absolute_difference_in_changes_between_members_as_percent_of_their_mean_size": 208.3}}}, {"quantity": "the threshold at 0 K of dissociative ionisation, in eV", "methods_and_checks": ["A threshold is the least energy that an electron has to bring for the parts at rest, with no barrier or resonance calculated, and a negative one means that the step gives out energy. Single points in PySCF, in a triple-zeta basis with diffuse functions (quadruple zeta for CCSD(T)), on ωB97X-D3(BJ) structures, with a shared spin–orbit shift and, unless the value is vertical, zero-point energy. A member may never have been made. Each ion has the lowest form that any start reached. Other isomers weren't searched for, and may lie lower. The check that follows covers only the members that are marked as within it. On 16 measured thresholds of dissociative ionisation (of halomethanes, three hydrides and three carbonyls), ωB97M-V is off by a mean of 0.25 eV (2.1%), which passes the limit of 3% that was set beforehand, as do its trends."], "members": [{"member": "e⁻ + RhMe → Rh⁺ + CH3 + 2 e⁻", "note": "The singlet of RhMe lies too close to its triplet to be sure of its spin. One determinant may give only part of the spin–orbit lowering of the free Rh⁺, so thresholds that produce it may be too high.", "ωB97M-V": 9.55, "PBE0-D3(BJ)": 9.86, "r²SCAN-D4": 10.02, "B2GP-PLYP-D3(BJ)": 9.72, "CCSD(T)": 9.8}, {"member": "e⁻ + RhMe2 → RhMe⁺ + CH3 + 2 e⁻", "note": "In the reference determinant of CCSD(T), RhMe⁺ is a mixture of spins (⟨S²⟩ is 0.96, against 0.75 for a pure doublet), which makes CCSD(T) and B2GP-PLYP-D3(BJ) less sure.", "ωB97M-V": 10.0, "PBE0-D3(BJ)": 10.21, "r²SCAN-D4": 10.34, "B2GP-PLYP-D3(BJ)": 10.39, "CCSD(T)": 10.28}, {"member": "e⁻ + RhMe3 → RhMe2⁺ + CH3 + 2 e⁻", "note": "The methods disagree on the spin of RhMe2⁺: the singlet is lower in ωB97M-V, by up to 0.06 eV. The relaxed RhMe2⁺ is taken as the triplet in every method.", "ωB97M-V": 10.4, "PBE0-D3(BJ)": 10.28, "r²SCAN-D4": 10.28, "B2GP-PLYP-D3(BJ)": 10.51, "CCSD(T)": 10.54}], "agreement": {"margin": 0.05, "all methods": {"on_each_member's_sign": {"agree": 3, "disagree": 0}, "on_each_pair's_order": {"agree": 2, "disagree": 1}}, "PBE0-D3(BJ) against ωB97M-V": {"on_each_member's_sign": {"agree": 3, "disagree": 0}, "on_each_pair's_order": {"agree": 3, "disagree": 0}, "mean_difference": 0.133, "mean_absolute_difference_as_percent_of_the_mean_size": 2.1, "mean_absolute_difference_in_changes_between_members_as_percent_of_their_mean_size": 50.6}, "r²SCAN-D4 against ωB97M-V": {"on_each_member's_sign": {"agree": 3, "disagree": 0}, "on_each_pair's_order": {"agree": 2, "disagree": 1}, "mean_difference": 0.23, "mean_absolute_difference_as_percent_of_the_mean_size": 3.1, "mean_absolute_difference_in_changes_between_members_as_percent_of_their_mean_size": 69.4}, "B2GP-PLYP-D3(BJ) against ωB97M-V": {"on_each_member's_sign": {"agree": 3, "disagree": 0}, "on_each_pair's_order": {"agree": 3, "disagree": 0}, "mean_difference": 0.223, "mean_absolute_difference_as_percent_of_the_mean_size": 2.2, "mean_absolute_difference_in_changes_between_members_as_percent_of_their_mean_size": 32.9}, "CCSD(T) against ωB97M-V": {"on_each_member's_sign": {"agree": 3, "disagree": 0}, "on_each_pair's_order": {"agree": 3, "disagree": 0}, "mean_difference": 0.223, "mean_absolute_difference_as_percent_of_the_mean_size": 2.2, "mean_absolute_difference_in_changes_between_members_as_percent_of_their_mean_size": 16.5}}}, {"quantity": "the threshold at 0 K of dissociative attachment, with the electron on what remains, in eV", "methods_and_checks": ["A threshold is the least energy that an electron has to bring for the parts at rest, with no barrier or resonance calculated, and a negative one means that the step gives out energy. Single points in PySCF, in a triple-zeta basis with diffuse functions (quadruple zeta for CCSD(T)), on ωB97X-D3(BJ) structures, with a shared spin–orbit shift and, unless the value is vertical, zero-point energy. A member may never have been made. Each ion has the lowest form that any start reached. Other isomers weren't searched for, and may lie lower. Thresholds of attachment aren't checked against measurements."], "members": [{"member": "e⁻ + RhMe → Rh⁻ + CH3", "note": "The singlet of RhMe lies too close to its triplet to be sure of its spin. One determinant may give only part of the spin–orbit lowering of the free Rh⁻, so thresholds that produce it may be too high.", "ωB97M-V": 1.44, "PBE0-D3(BJ)": 1.42, "r²SCAN-D4": 1.31, "B2GP-PLYP-D3(BJ)": 1.35, "CCSD(T)": 1.23}, {"member": "e⁻ + RhMe2 → RhMe⁻ + CH3", "note": "In the reference determinant of CCSD(T), RhMe⁻ is a mixture of spins (⟨S²⟩ is 1.18, against 0.75 for a pure doublet), which makes CCSD(T) and B2GP-PLYP-D3(BJ) less sure.", "ωB97M-V": 1.52, "PBE0-D3(BJ)": 1.52, "r²SCAN-D4": 1.42, "B2GP-PLYP-D3(BJ)": 1.71, "CCSD(T)": 1.45}, {"member": "e⁻ + RhMe3 → RhMe2⁻ + CH3", "ωB97M-V": 1.55, "PBE0-D3(BJ)": 1.56, "r²SCAN-D4": 1.48, "B2GP-PLYP-D3(BJ)": 1.45, "CCSD(T)": 1.46}], "agreement": {"margin": 0.05, "all methods": {"on_each_member's_sign": {"agree": 3, "disagree": 0}, "on_each_pair's_order": {"agree": 2, "disagree": 1}}, "PBE0-D3(BJ) against ωB97M-V": {"on_each_member's_sign": {"agree": 3, "disagree": 0}, "on_each_pair's_order": {"agree": 2, "disagree": 0, "too_close_to_tell": 1}, "mean_difference": -0.00333, "mean_absolute_difference_as_percent_of_the_mean_size": 0.7, "mean_absolute_difference_in_changes_between_members_as_percent_of_their_mean_size": 27.3}, "r²SCAN-D4 against ωB97M-V": {"on_each_member's_sign": {"agree": 3, "disagree": 0}, "on_each_pair's_order": {"agree": 2, "disagree": 0, "too_close_to_tell": 1}, "mean_difference": -0.1, "mean_absolute_difference_as_percent_of_the_mean_size": 6.7, "mean_absolute_difference_in_changes_between_members_as_percent_of_their_mean_size": 54.5}, "B2GP-PLYP-D3(BJ) against ωB97M-V": {"on_each_member's_sign": {"agree": 3, "disagree": 0}, "on_each_pair's_order": {"agree": 2, "disagree": 0, "too_close_to_tell": 1}, "mean_difference": 0.0, "mean_absolute_difference_as_percent_of_the_mean_size": 8.4, "mean_absolute_difference_in_changes_between_members_as_percent_of_their_mean_size": 263.6}, "CCSD(T) against ωB97M-V": {"on_each_member's_sign": {"agree": 3, "disagree": 0}, "on_each_pair's_order": {"agree": 2, "disagree": 0, "too_close_to_tell": 1}, "mean_difference": -0.123, "mean_absolute_difference_as_percent_of_the_mean_size": 8.2, "mean_absolute_difference_in_changes_between_members_as_percent_of_their_mean_size": 127.3}}}]}